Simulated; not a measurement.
{"material": "amorphous Al₇₄Si₁₈Y₈ oxide", "nominal_atomic_percent": {"Al": 28.57, "O": 61.39, "Si": 6.95, "Y": 3.09}, "how_its_cells_were_made": "The learned potential PET-MAD-S 1.6 cooled 6 melts of about 101 atoms (starting temperature 3100 to 3700 K) at 69 to 81 K/ps, with its pressure corrected to DFT's, to 45% of their starting temperature, and then to 300 K in a few ps. VASP, in r²SCAN+rVV10 without spin, then relaxed each glass's atoms and volume at 0 K. Springs kept the hot anions from pairing. So fast a quench leaves more disorder than a real glass has, and the composition may really crystallise or unmix.", "cell": "Number 3 of 6. One cell's values scatter about the glass's.", "atoms_in_the_cell": {"Al": 29, "O": 62, "Si": 7, "Y": 3}, "structure": {"method": "A learned potential's quench, last relaxed in r²SCAN+rVV10 by our DFT code.", "cubic_cell_side_angstrom": 10.353, "positions_angstrom": {"Al": [[9.19, 8.63, 4.78], [3.4, 0.18, 4.42], [1.42, 0.52, 9.07], [3.36, 4.73, 9.27], [0.34, 1.21, 1.19], [3.16, 5.42, 1.85], [8.49, 5.51, 0.28], [7.73, 6.29, 4.84], [3.9, 1.99, 9.38], [5.38, 5.08, 5.4], [6.5, 5.82, 8.0], [5.87, 10.23, 0.97], [8.74, 3.05, 5.11], [3.12, 0.37, 1.39], [3.91, 7.88, 2.48], [8.47, 0.84, 9.48], [6.53, 6.53, 2.4], [4.28, 2.7, 1.85], [9.79, 5.75, 3.24], [10.06, 8.98, 7.86], [7.32, 3.79, 2.89], [6.67, 2.54, 7.24], [2.96, 6.84, 7.01], [6.53, 9.13, 4.0], [2.45, 5.49, 4.7], [9.02, 3.92, 8.14], [3.67, 2.96, 6.56], [5.34, 7.06, 10.08], [0.51, 4.27, 0.78]], "O": [[3.23, 3.86, 2.61], [4.62, 1.25, 0.64], [4.18, 3.55, 0.12], [3.25, 0.35, 8.65], [3.99, 1.25, 5.99], [10.16, 0.97, 9.9], [8.28, 10.06, 4.21], [7.8, 2.25, 3.77], [4.26, 9.38, 1.5], [0.94, 4.97, 3.81], [6.63, 8.72, 0.31], [6.59, 0.08, 2.62], [10.08, 5.72, 1.47], [5.65, 7.86, 3.1], [9.19, 0.82, 2.0], [3.08, 3.22, 8.22], [7.47, 8.06, 5.1], [10.05, 9.6, 6.14], [10.11, 1.99, 5.22], [3.97, 6.0, 5.82], [4.21, 8.25, 9.38], [1.84, 7.84, 1.54], [10.11, 7.25, 7.7], [2.16, 1.35, 0.18], [2.1, 5.08, 0.43], [5.35, 9.74, 7.52], [9.94, 4.49, 9.66], [5.49, 2.22, 8.52], [0.11, 8.41, 3.56], [8.52, 9.49, 8.75], [1.37, 10.32, 2.02], [2.82, 8.98, 3.62], [9.49, 6.69, 5.24], [2.7, 3.76, 5.35], [5.92, 3.06, 2.15], [3.07, 8.57, 7.03], [8.1, 4.06, 1.32], [10.13, 4.69, 6.97], [8.65, 4.52, 4.1], [5.11, 9.85, 4.84], [3.46, 1.33, 2.96], [8.18, 2.33, 8.62], [6.73, 5.83, 6.27], [4.98, 5.6, 8.9], [1.74, 0.63, 4.91], [6.23, 5.23, 3.77], [7.99, 3.5, 6.57], [6.75, 6.14, 0.71], [0.98, 9.13, 9.05], [6.75, 1.13, 6.22], [8.95, 7.28, 10.12], [0.6, 2.86, 1.77], [3.16, 6.39, 3.33], [2.42, 6.07, 8.49], [5.33, 3.57, 6.28], [8.19, 6.69, 3.06], [6.75, 7.42, 8.62], [4.34, 6.58, 1.19], [0.84, 1.05, 7.48], [7.12, 0.93, 0.18], [1.56, 6.47, 5.95], [7.63, 4.84, 8.92]], "Si": [[3.94, 9.27, 8.2], [5.38, 0.35, 6.23], [0.06, 6.18, 6.52], [7.75, 8.24, 9.59], [1.4, 8.83, 2.74], [0.52, 0.74, 5.96], [8.02, 0.79, 3.04]], "Y": [[0.97, 7.04, 9.97], [6.53, 3.11, 10.32], [1.62, 2.76, 3.74]]}}, "density": {"method": "The volume that VASP's r²SCAN+rVV10 gave after the learned potential's quench.", "known_error": "It was 4% from the measured density (root mean square) in 45 oxide glasses and dense films.", "g_per_cm3": 3.35}, "thermal_conductivity": {"method": "Calculated by the harmonic theory of Allen and Feldman, in r²SCAN+rVV10 without spin, by our plane-wave PAW DFT code. That relaxed the cell's atoms again at its volume, to 0.003 eV/Å, and found its force constants by perturbation theory, at 500 eV and Γ. They were interpolated to 4×4×4 wavevectors, with the long-ranged forces of the Born charges. A mode's diffusivity sums its couplings to the others by the heat flux, and we gave that sum's delta function a Gaussian's standard deviation of 1.5 meV, which is four spacings of the lower half of the modes. The modes have Bose–Einstein statistics, and the structure is frozen at every temperature. Anharmonicity, the long free paths of sound waves, any electrons' heat and a film's interfaces are left out.", "known_error": "It usually reads low, and it failed its check on films. For about 55 bulk oxide glasses at room temperature, it gave a median 0.8 of the measured value, and 0.65 to 1.1 for eight in ten. About a quarter of those were measured as diffusivities, which we multiplied by our own heat capacities. For 19 oxide and nitride films the median was 0.8 too, but that range was 0.5 to 1.6, and it predicted the changes between one laboratory's films no better than assuming none. In–Zn and In–Ga–Zn oxides read 0.45 to 0.75, and no oxide of Hf or Zr could be checked. Other temperatures are nearly unchecked, and the cold values can be much lower still, as Si₃N₄'s was at 100 K.", "cautions": ["Some of these results are doubtful; see the notes after them."], "at_300_k_w_per_m_k": 1.34, "along_x_y_and_z_at_300_k_w_per_m_k": [1.4, 1.31, 1.3], "by_temperature_w_per_m_k": {"100 K": 0.52, "150 K": 0.817, "200 K": 1.04, "250 K": 1.21, "300 K": 1.34, "400 K": 1.49, "500 K": 1.59, "600 K": 1.64}, "notes_on_the_results": {"cautions": ["In this cell, halving or doubling the Gaussian changes the value at 100 K by 11%."]}}, "dielectric_response": {"method": "Perturbation theory in r²SCAN+rVV10 by our DFT code, on a shifted 2×2×2 mesh, with the ions' part from the harmonic modes at Γ. One soft mode can dominate that part in a cell.", "known_error": "These weren't themselves checked against measurements. In 356 oxide cells both constants were a median 2% above those of a method in VASP, whose static constant erred by about 25% against measured oxides. That one was 1.6 to 1.8 times too high for five of nine films with much La or Zr, and only 0.4 to 0.6 of the four highest measured constants, those of Nb₂O₅, SrTa₂O₆, LaLuO₃ and a bismuth borate.", "electronic_dielectric_constant": 2.86, "static_dielectric_constant": 8.64, "mean_born_charges_e": {"Al": 2.82, "O": -1.85, "Si": 3.18, "Y": 3.59}}, "run_times": ["r²SCAN+rVV10 relaxation, perturbation theory with a field and Allen–Feldman sums in our DFT code (101 atoms): 359 s on 16 vCPUs (AMD EPYC)."]}